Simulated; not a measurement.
{"formula": "CaLaSbTe", "space_group": "R3m", "property": "band gap under pressure", "method": {"name": "r²SCAN+rVV10, from cells of slightly less and more volume with the shape and atoms relaxed, at 0 K", "program": "dft", "known_error": "In our tests of r²SCAN on nine mostly stiff crystals without moments, the gap's dE/d ln V was on average 1.0 eV from the measured one and its dE/dP 7 meV per GPa, though a soft crystal's error per GPa can be many times that."}, "notes": ["The slopes leave out spin–orbit coupling, which can change them.", "The remaining notes are on the crystal's structure and ground state.", "Without spin–orbit coupling, a narrow gap in r²SCAN+rVV10 of a compound of Sb, Te, Hg or Tl can be too wide as well as too narrow.", "With spin–orbit coupling a gap in r²SCAN+rVV10 is usually too narrow, so it needn't be nearer the real one than the gap without."], "values": {"gap_slope_with_pressure_meV_per_GPa": -61.8, "gap_slope_with_log_volume_eV": 2.85, "least_direct_gap_slope_with_log_volume_eV": 2.14, "hydrostatic_bulk_modulus_GPa": 46.2}, "structure": {"cell": {"a": 4.59, "c": 22.221}, "sites": [["Ca", "3a", 0, 0, 0], ["La", "3a", 0, 0, 0.4921], ["Sb", "3a", 0, 0, 0.7462], ["Te", "3a", 0, 0, 0.2485]], "relaxed_in": "r²SCAN+rVV10", "starting_structure": "a calculated one from the Alexandria database"}, "ground_state": {"method": "r²SCAN+rVV10", "program": "dft", "energy_above_hull_meV_per_atom": 62, "band_gap_eV": 0.66, "band_gap_with_spin_orbit_eV": 0.46, "magnetic_order": "none"}, "notes_on_the_results": {"notes": ["With 2% less and more volume (steps of 0.02 in ln V), and the shape and atoms relaxed, the pressure changes by +0.96 and −0.89 GPa, which is a bulk modulus of 46.2 GPa. Each 1% of volume changes a by 0.31% and c by 0.37%.", "The r²SCAN+rVV10 gap changes by −59 meV when squeezed and by +55 meV when stretched, so dE/d ln V is 2.85 eV and dE/dP is −61.8 meV per GPa.", "The least direct gap changes by −44 meV when squeezed and by +42 meV when stretched, so its dE/d ln V is 2.14 eV and its dE/dP is −46.4 meV per GPa."]}, "run_times": {"this_property": ["r²SCAN+rVV10 relaxation in a fixed cell, 5 runs (4 atoms, 256 k-points): from 9 s (1 step) to 20 s (4 steps) on 4 vCPUs (AMD EPYC), summing to 76 s.", "r²SCAN+rVV10 single point with band energies, 3 runs (4 atoms, 196 k-points, bands at 39 k-points): 9 to 11 s each on 4 vCPUs (AMD EPYC), summing to 30 s.", "Together these used 7.1 vCPU-minutes."]}}